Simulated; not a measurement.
{"formula": "Al2GeSe4", "space_group": "Cccm", "property": "band gap under pressure", "method": {"name": "r²SCAN, from cells of slightly less and more volume with the shape and atoms relaxed, at 0 K", "program": "dft", "known_error": "In our tests of r²SCAN on nine mostly stiff crystals without moments, the gap's dE/d ln V was on average 1.0 eV from the measured one and its dE/dP 7 meV per GPa, though a soft crystal's error per GPa can be many times that."}, "notes": ["The remaining notes are on the crystal's structure and ground state.", "The gap in r²SCAN is typically 20 to 30% too narrow, by our tests."], "caution": "Some of these results are doubtful; see the notes after them.", "values": {"gap_slope_with_pressure_meV_per_GPa": null, "gap_slope_with_log_volume_eV": null, "least_direct_gap_slope_with_log_volume_eV": -2.37, "hydrostatic_bulk_modulus_GPa": 39.6}, "structure": {"cell": {"a": 6.233, "b": 10.44, "c": 10.396}, "sites": [["Al", "8l", 0.0016, 0.2633, 0], ["Ge", "4a", 0, 0, 0.25], ["Se", "8k", 0.25, 0.25, 0.1757], ["Se", "8l", 0.2282, 0.9239, 0]], "relaxed_in": "r²SCAN", "starting_structure": "a guess, made by putting other elements into another crystal's structure, and relaxing or resizing it with learned potentials"}, "ground_state": {"method": "r²SCAN", "program": "dft", "energy_above_hull_meV_per_atom": 119, "band_gap_eV": 1.76, "magnetic_order": "none"}, "notes_on_the_results": {"notes": ["With 2% less and more volume (steps of 0.02 in ln V), and the shape and atoms relaxed, the pressure changes by +0.83 and −0.75 GPa, which is a bulk modulus of 39.6 GPa. Each 1% of volume changes a by 0.18%, b by 0.44% and c by 0.38%.", "The r²SCAN gap changes by +20 meV when squeezed and by −29 meV when stretched. Those make no single slope. The squeezed side alone gives a dE/d ln V of −0.98 eV and the stretched side −1.45, and neither counts as a result.", "The least direct gap changes by +47 meV when squeezed and by −48 meV when stretched, so its dE/d ln V is −2.37 eV and its dE/dP is 59.9 meV per GPa.", "A small strain leads to a lower energy, so the structure may be unstable, and these results are for it with its symmetry kept."]}, "run_times": {"this_property": ["r²SCAN relaxation in a fixed cell, 6 runs (14 atoms, 108 k-points): from 15 s (3 steps) to 31 s (4 steps) on 16 vCPUs (Intel Xeon), summing to 2.1 min.", "r²SCAN single point with band energies, 2 runs (14 atoms, 32 k-points, bands at 54 k-points): 9 to 10 s each on 16 vCPUs (Intel Xeon).", "r²SCAN single point with band energies (14 atoms, 32 k-points, bands at 24 k-points): 16 s on 4 vCPUs (Intel Xeon).", "Together these used 40 vCPU-minutes."]}}